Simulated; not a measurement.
{"formula": "UO2Cl2", "space_group": "Pnma", "property": "electronic permittivity and Born charges", "method": {"name": "HSE06 perturbation theory, with the ions held, on the structure from r²SCAN", "program": "dft", "known_error": "In our tests of HSE06 on 19 crystals without moments, the electronic permittivity was typically 2% from the measured one, and at worst 35% too low, but no tested crystal had Pa or a heavier actinide."}, "notes": ["The indices and the reflectance, at normal incidence, hold well below the gap and above the vibrations, and the polarisability is by Clausius and Mossotti's relation. A single permittivity is a mean over directions, and the single index and the reflectance follow from the mean electronic permittivity. The principal indices are listed lowest first, and the birefringence is their spread.", "Tensors have x along a and y in the plane of a and b, and a Born tensor is that of the atom at its site's listed position, with a row for each direction of the field. An element's sites are numbered in the structure's order.", "The structure's stability wasn't tested in HSE06.", "The values leave out spin–orbit coupling.", "The remaining notes are on the crystal's structure and ground state.", "Where empty 5f levels set the gap, that in r²SCAN can be far narrower than a hybrid functional's, and we haven't tested it against measurement.", "With spin–orbit coupling a gap in r²SCAN is usually too narrow, so it needn't be nearer the real one than the gap without."], "values": {"electronic_permittivity": 3.48, "refractive_index": 1.86, "principal_refractive_indices": [1.746, 1.797, 2.037], "birefringence": 0.29, "reflectance_below_the_gap": 0.091, "electronic_polarisability_Å3_per_formula_unit": 11.6, "electronic_permittivity_tensor": [[3.05, 0, 0], [0, 4.15, 0], [0, 0, 3.23]], "born_charges_e": [{"site": "U", "mean": 5.5, "tensor": [[5.11, 0, -0.64], [0, 6.05, 0], [-0.7, 0, 5.36]]}, {"site": "O1", "mean": -1.07, "tensor": [[-1.49, 0, 0.81], [0, -0.65, 0], [0.68, 0, -1.06]]}, {"site": "O2", "mean": -2.0, "tensor": [[-2.47, 0, -2.01], [0, -0.77, 0], [-2.16, 0, -2.75]]}, {"site": "Cl", "mean": -1.22, "tensor": [[-0.58, 0.08, -0.33], [0.14, -2.31, 0.43], [-0.38, 0.45, -0.77]]}]}, "structure": {"cell": {"a": 5.792, "b": 8.471, "c": 8.79}, "sites": [["U", "4c", 0.0665, 0.25, 0.0699], ["O", "4c", 0.2999, 0.25, 0.9449], ["O", "4c", 0.3334, 0.25, 0.2908], ["Cl", "8d", 0.1824, 0.558, 0.1256]], "relaxed_in": "r²SCAN", "starting_structure": "a measured one from the Crystallography Open Database"}, "ground_state": {"method": "r²SCAN", "program": "dft", "energy_above_hull_meV_per_atom": 0, "magnetic_order": "none"}, "run_times": {"this_property": ["HSE06 single point (20 atoms, 12 k-points): 44 s on 16 vCPUs (AMD EPYC).", "HSE06 DFPT permittivity and Born charges with their ground state (20 atoms, 12 k-points): 6.8 min on 32 vCPUs (Intel Xeon).", "Together these used 3.8 vCPU-hours."]}}